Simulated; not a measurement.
{"property": "capture of carriers at a defect's level", "host": "β-Si₃N₄", "formula": "Si3N4", "space_group": "P6_3/m", "defect": "Hf on a site of Si next to an interstitial O", "symbol": "Hf_Si–O_i", "level": "(-1/-2)", "method": "Every value is calculated by DFT, and not measured, in our plane-wave PAW DFT code. Each is under its method's name: the screened hybrid HSE06; DD-r²SCAN, which is r²SCAN with a share of 1/ε∞ = 0.248 of unscreened exact exchange; the middle-range hybrid HISS; or plain r²SCAN, whose gap is too narrow. The cell has 168 sites, on r²SCAN's lattice, with one mean-value k-point and smooth cutoffs centred on 510 eV (HSE06 and HISS) and 540 eV (DD-r²SCAN and r²SCAN). Each charge's start came from a search of many sites, shapes and spins in r²SCAN and HSE06, on an earlier build. HSE06 relaxed those starts. To find two states that a downhill path joins, one charge's structure is then given the other charge and relaxed. Each method relaxed both states at those spins, and followed each along the line through the minima, with closed shells kept unpolarised. Lower electronic states were searched for at both minima's structures, and not at the other points. The points take a looser SCF tolerance than the default, which moved a test's energy by under 0.2 meV. Where the carrier leaves its orbital on the defect, the difference of the two curves is extended as a straight line. Levels have Kumagai and Oba's correction (Phys. Rev. B 89, 195205), and count from that method's own band edges. The ions beyond the cell are added, as a second vibration that a point charge displaces, to the relaxation energies, Huang–Rhys factors, light, barriers and cross-sections. Cross-sections follow Alkauskas, Yan and Van de Walle (Phys. Rev. B 90, 075202), on each method's anharmonic curves. All take HSE06's electron–phonon coupling with the bands within 26 meV of the edge, uncorrected for the cell's charge, and a point charge's Sommerfeld factor at HSE06's harmonic mean mass. That analysis is by our own code. There is no spin–orbit coupling, dispersion term, vibrational entropy or narrowing of the gap by vibrations.", "lab_check": {"result": "This kind missed most of the marks that were set before it was compared with measurements. Only its levels passed. The figures are HSE06's, mostly for Si, Ge and GaN, and no gate oxide or silicon nitride was checked.", "levels": "Passed in HSE06 and DD-r²SCAN, and missed in the other two. 55 of 57 were found, and missed by 0.13 eV on average (10% of the gap), and by up to 0.67. DD-r²SCAN's missed by 0.13, HISS's by 0.18 and r²SCAN's by 0.28. Differences within a host missed by 0.14 eV, which is 90% of their mean size, though those over 0.2 eV had the right sign in 93% of pairs. The only three in oxides (Ga₂O₃ and ZnO) were all about 0.4 eV too shallow (34 to 71% of their depth). HSE06's gaps of GaN and AlN are 8% too narrow, and the other hybrids' 5 to 16% too wide. Oxides' gaps may be further off.", "relaxation_energies": "Missed. 20 were too large by 0.17 eV on average (53% of the measured mean), as an offset and not a factor, and the other hybrids' were larger still. In GaN about 0.07 eV of that comes from how the measured ones are defined. Changes within a host were good to 28%, and those over 0.1 eV had the right sign in 96% of pairs. Ten phonon energies were 37% too low, largely as they leave out the ions beyond the cell.", "light": "Missed. All 16 energies were too low, by 0.45 eV on average (17%; DD-r²SCAN's missed by 12% and HISS's by 11%) and by up to 1.3 in ZnO, though changes over 0.2 eV within a host all had the right sign. Ten widths in GaN were within 11% on average, but their order was unreliable.", "cross_sections": "Missed badly. 30 of 44 got a value. The 16 that release under three times their relaxation energy were off by a median factor of 10, and by up to 10⁵. The other 14 were off by a median factor of about 6,000, and by up to 10¹⁰ or more, nearly all too low, as were all 7 at attractive centres.", "barriers": "Missed. The cross-sections' own had a value for only 11, which missed by 0.02 eV on average, or as much as their size. Of the 16 classical barriers on the curves, 8 were under 0.1 eV, and the rest were 0.12 to 2.3 eV. So a high barrier or a small cross-section here doesn't show that the real capture is slow."}, "known_error": "A random sample, of 69 levels of 25 defects, was repeated in HSE06 in a cell about twice as large, at one k-point. In gaps over 2 eV the levels moved by 0.3% of the gap on average, the relaxation energies by 1.5% of their mean and the barriers by 5% of theirs. In narrower gaps those were 1.3%, 7% and 27%, the last mostly in a few cases. Cross-sections typically moved under twofold, but at worst by over 10⁵ (in Ge). By the later, fuller set of those repeats, about one in nine distances between the minima, and one in seven Huang–Rhys factors, moved by 10% or more. Searching 26 crossings in all coordinates changed their barriers by about 20% of their mean, and lowered 5 by over 0.1 eV. In a small cell, VASP's HSE06 repeated 172 sums of the two relaxation energies to 0.3% of their mean in the wider gaps, and to 0.5% in the narrower. In one more it ended in another electronic state, and was 55% higher. A barrier that rests on an extended curve is rough. Searching 61 defects again, with three times the random moves, found a lower state at 7 of their 183 stable charges (4%).", "definitions": "Q is the mass-weighted distance along the straight line from the higher charge's minimum (x = 0) to the lower's (x = 1). A charge's relaxation energy is its energy at the other's structure above its own minimum. Its phonon energy is from the cell's curvature along Q about that minimum, and its Huang–Rhys factor counts the phonons in its relaxation. A barrier on the curves is the least classical energy at which the two states meet, with the carrier at its band's edge. Tunnelling or a crossing off the line can make a real activation energy far lower, and a repulsive centre's field adds to it. Marcus's is (released − λ)²/4λ, for the mean relaxation energy λ, where the two are within twofold. A capture is inverted if it releases more than the final charge's relaxation energy. Light's energies are vertical ones, between the level and that band's edge. They're given where they lie in the gap and both charges keep the carrier on the defect, and don't show that it glows. A width is at half height, for a Gaussian. It takes one vibration along the line for all those in the cell, and so is narrower than they would give wherever soft and stiff ones both take part. A cross-section is for direct capture by many phonons alone, into one final structure, and is the coefficient over √(3kT/m), with the density-of-states mass. It leaves out capture through excited or hydrogen-like states, other vibrations, Auger capture and light, so a real one can be far larger. The carrier is taken to be in its band, though many oxides trap holes by themselves. A host's atom between the sites, with an empty site beside it, has sometimes just swung aside by about 1 Å, with its bonds whole. A small v is a vacancy.", "notes_with_values_in_HSE06_unless_they_name_another_method": ["Some of these results are doubtful; see the notes after them."], "band_gap_eV": {"HSE06": 5.77, "DD-r²SCAN": 6.95, "HISS": 6.62, "r²SCAN": 4.99}, "level_above_valence_band_eV": {"HSE06": 1.87, "DD-r²SCAN": 2.52, "HISS": 2.43, "r²SCAN": 1.31}, "distance_between_the_minima_u½Å": {"HSE06": 1.48, "DD-r²SCAN": 1.34, "HISS": 1.33, "r²SCAN": 1.4}, "longest_move_of_an_atom_Å": {"HSE06": 0.12, "DD-r²SCAN": 0.12, "HISS": 0.12, "r²SCAN": 0.11}, "part_of_each_relaxation_energy_from_ions_beyond_the_cell_eV": 0.21, "states": [{"charge": -1, "net_spin_μB": 1, "structure_in_HSE06": "One Si lies between the sites, with 1 O at 1.60 Å and 3 N at 1.73 to 1.75 Å. One Hf lies 0.42 Å from a 4-fold site of Si, with 4 N at 2.00 to 2.16 Å and 1 O at 2.07 Å. One O lies between the sites, with 1 Si at 1.60 Å and 1 Hf at 2.07 Å. A 4-fold site of Si is empty, 1.09 Å from the Si, 4.34 Å from the Hf and 2.69 Å from the O.", "relaxation_is_a_rough_one_from_an_extended_curve_in": "r²SCAN", "relaxation_energy_eV": {"HSE06": 0.87, "DD-r²SCAN": 0.95, "HISS": 0.99, "r²SCAN": 0.73}, "phonon_energy_meV": {"HSE06": 50, "DD-r²SCAN": 58, "HISS": 59, "r²SCAN": 49}, "Huang_Rhys_factor": {"HSE06": 15.0, "DD-r²SCAN": 15.0, "HISS": 15.0, "r²SCAN": 12.0}}, {"charge": -2, "net_spin_μB": 0, "structure_in_HSE06": "One Hf lies 0.48 Å from a 4-fold site of Si, with 5 N at 2.00 to 2.95 Å and 1 O at 2.05 Å. One O lies between the sites, with 1 Si at 1.62 Å and 1 Hf at 2.05 Å. Those two atoms are 2.05 Å apart. Of the host's other atoms, these have drawn apart: Si–N from 1.73 to 2.76 Å.", "relaxation_energy_eV": {"HSE06": 0.96, "DD-r²SCAN": 1.02, "HISS": 1.05, "r²SCAN": 0.88}, "phonon_energy_meV": {"HSE06": 55, "DD-r²SCAN": 64, "HISS": 65, "r²SCAN": 55}, "Huang_Rhys_factor": {"HSE06": 15.0, "DD-r²SCAN": 14.0, "HISS": 14.0, "r²SCAN": 14.0}}], "electron_capture": {"reaction": "Hf_Si–O_i(-1) + e⁻ → Hf_Si–O_i(-2)", "centre": "repulsive", "energy_released_eV": {"HSE06": 3.9, "DD-r²SCAN": 4.44, "HISS": 4.19, "r²SCAN": 3.68}, "barrier_on_the_curves_eV": {"DD-r²SCAN": "over 2.5"}, "Marcus's_barrier_eV": {"HSE06": 2.43, "DD-r²SCAN": "over 2.5", "HISS": 2.47, "r²SCAN": "over 2.5"}, "emitted_light_eV": {"HSE06": 2.94, "DD-r²SCAN": 3.42, "HISS": 3.15, "r²SCAN": 2.79}, "its_width_at_0_K_eV": {"HSE06": 0.61, "DD-r²SCAN": 0.65, "HISS": 0.66, "r²SCAN": 0.6}, "absorbed_light_that_frees_the_carrier_eV": {"HSE06": 4.78, "DD-r²SCAN": 5.39, "HISS": 5.19}, "doubts_on_the_cross_section": "In HSE06 the capture releases over three times its relaxation energy, where one vibration gives far too little, and other routes usually take over. The coupling along the line is very weak, as it is where symmetry forbids it, so other vibrations, or a band just past the edge, may carry the capture.", "direct_multiphonon_cross_section_at_300_K_cm²": {"HSE06": "under 1e-24", "DD-r²SCAN": "under 1e-24", "HISS": "under 1e-24", "r²SCAN": "under 1e-24"}, "in_HSE06": {"coupling_eV_per_u½Å": 0.0005, "coupling_taken_at": "Hf_Si–O_i(-2)", "Sommerfeld_factor_at_300_K": 0.0019}}, "hole_capture": {"reaction": "Hf_Si–O_i(-2) + h⁺ → Hf_Si–O_i(-1)", "centre": "attractive", "energy_released_eV": {"HSE06": 1.87, "DD-r²SCAN": 2.52, "HISS": 2.43, "r²SCAN": 1.31}, "barrier_rests_on_an_extended_curve_in": "HSE06, DD-r²SCAN, HISS and r²SCAN", "Marcus's_barrier_eV": {"HSE06": 0.25, "DD-r²SCAN": 0.6, "HISS": 0.49, "r²SCAN": 0.08}, "emitted_light_eV": {"HSE06": 0.99, "DD-r²SCAN": 1.56, "HISS": 1.44}, "its_width_at_0_K_eV": {"HSE06": 0.56, "DD-r²SCAN": 0.62, "HISS": 0.64}, "absorbed_light_that_frees_the_carrier_eV": {"HSE06": 2.82, "DD-r²SCAN": 3.53, "HISS": 3.48, "r²SCAN": 2.2}, "doubts_on_the_cross_section": "An attractive centre often captures much faster through its hydrogen-like states. A value over 4.2e-14 cm² passes what s-wave scattering allows at 300 K, so it only shows that the capture is very fast.", "direct_multiphonon_cross_section_at_300_K_cm²": {"HSE06": 2.6e-15, "DD-r²SCAN": 8.2e-18, "HISS": 6.1e-17, "r²SCAN": 5.2e-14}, "its_range_among_the_hybrids_in_decades": 2.5, "in_HSE06": {"coupling_eV_per_u½Å": 0.05, "coupling_taken_at": "Hf_Si–O_i(-1)", "Sommerfeld_factor_at_300_K": 41.0, "coefficient_at_300_K_cm³_per_s": 3e-08, "cross_section_cm²": {"150 K": 3.4e-15, "450 K": 3.1e-15}, "its_activation_energy_near_300_K_eV": 0.0}}, "agreement_between_methods": {"the_level_lies": {"in the gap's lower half": "HSE06, DD-r²SCAN, HISS and r²SCAN"}, "the_lower_barrier_on_the_curves_is": {"the hole's": "HSE06, DD-r²SCAN, HISS and r²SCAN"}, "the_electron's_capture_is": {"inverted": "HSE06, DD-r²SCAN, HISS and r²SCAN"}, "the_hole's_capture_is": {"inverted": "HSE06, DD-r²SCAN, HISS and r²SCAN"}, "range_of_λ_among_the_hybrids_as_percent_of_its_mean": 11}, "atoms_in_HSE06": {"orbital_that_takes_the_carrier": "By Löwdin's projections at x = 0.5 and one k-point, which can make like atoms differ, it has 68% on N4 (mostly p), 6% on N10 (mostly p) and 6% on N11 (mostly p), and 2% on the half of the atoms that is furthest from the defect.", "bonds_and_near_distances_that_change_most_Å_from_-1_to_-2": ["Si2–N4 1.724 → 1.634", "Si3–N4 1.724 → 1.634", "N9–Hf1 2.993 → 2.945", "Si2–N14 1.731 → 1.771", "N13–Si3 1.731 → 1.767", "Si3–N12 1.732 → 1.767"], "columns": "atom | place at x = 0, in Å from the defect's middle | move to x = 1, in Å | moments at x = 0 and 1, in μB | Bader charges likewise", "nearest_atoms": ["Si1 | -0.94 -0.10 0.00 | -0.07 -0.05 0.00 | 0.00 0.00 | 3.22 3.21", "Hf1 | 2.39 0.01 0.00 | -0.05 0.02 0.00 | 0.00 0.00 | 2.52 2.51", "O1 | 0.45 0.70 0.00 | -0.06 -0.04 0.00 | 0.00 0.00 | -1.57 -1.56", "N1 | -2.12 1.17 0.00 | -0.01 0.01 0.00 | 0.00 0.00 | -2.39 -2.40", "N2 | -0.97 -1.05 -1.47 | -0.01 -0.02 -0.02 | 0.00 0.00 | -2.39 -2.39", "N3 | -0.97 -1.05 1.46 | -0.01 -0.02 0.02 | 0.00 0.00 | -2.39 -2.40", "N4 | -3.56 -1.32 0.01 | 0.05 0.01 0.00 | 0.68 0.00 | -1.69 -2.30", "N5 | 2.82 0.89 -1.75 | -0.01 0.00 0.00 | 0.00 0.00 | -2.23 -2.23", "N6 | 2.82 0.89 1.75 | -0.01 0.00 0.00 | 0.00 0.00 | -2.23 -2.23", "N7 | 1.31 -1.71 0.00 | -0.01 -0.01 0.00 | 0.00 0.00 | -2.22 -2.22", "N8 | 4.11 -1.31 0.00 | -0.02 0.01 0.00 | 0.00 0.00 | -2.26 -2.27", "N9 | 1.80 2.94 0.00 | 0.00 -0.02 0.00 | 0.00 0.00 | -2.37 -2.37", "Si2 | -4.88 -0.22 0.01 | 0.11 -0.05 0.00 | 0.05 0.00 | 3.19 3.18", "Si3 | -3.69 -3.04 0.00 | 0.02 0.11 0.00 | 0.05 0.00 | 3.19 3.18", "N10 | -3.48 -1.29 -2.81 | 0.00 0.00 -0.10 | 0.06 0.00 | -2.36 -2.39", "N11 | -3.48 -1.29 2.83 | 0.00 0.00 0.10 | 0.06 0.00 | -2.36 -2.39", "N12 | -4.50 -3.54 1.45 | 0.01 0.00 0.00 | 0.02 0.00 | -2.39 -2.40", "N13 | -4.50 -3.54 -1.45 | 0.01 0.00 0.00 | 0.01 0.00 | -2.39 -2.40", "N14 | -6.34 -1.16 0.01 | 0.02 0.01 0.00 | 0.00 0.00 | -2.40 -2.40"]}, "curves_in_HSE06": {"columns": "x | Q in u½Å | the cell's energy in eV above its own minimum, of Hf_Si–O_i(-1) | of Hf_Si–O_i(-2). Brackets mark a point that the curve leaves out, as one charge's electrons are changing their state there or before it, and a dash one that wasn't obtained.", "points": ["-2.06 | -3.05 | 2.587 | 6.173", "-1.49 | -2.21 | 1.390 | 4.248", "-0.96 | -1.42 | 0.592 | 2.727", "-0.46 | -0.68 | 0.137 | 1.553", "0.00 | 0.00 | 0.000 | 0.752", "0.25 | 0.37 | 0.042 | 0.430", "0.50 | 0.74 | 0.167 | 0.194", "0.75 | 1.11 | 0.377 | 0.049", "1.00 | 1.48 | 0.668 | 0.000", "1.42 | 2.10 | (1.296) | 0.148", "1.85 | 2.73 | (1.854) | 0.611", "2.27 | 3.35 | – | 1.412", "2.70 | 3.99 | – | 2.615"]}, "host_crystal": {"primitive_cell_Å": ["0.0000 0.0000 -2.9061", "3.8027 -6.5865 0.0000", "-7.6055 0.0000 0.0000"], "supercell_matrix": [[0, 2, 1], [0, 1, -1], [-4, -1, 0]], "nearest_image_Å": 13.2, "means_over_directions_in_r²SCAN": {"optical_permittivity": 4.02, "static_permittivity": 7.75, "mean_longitudinal_optical_phonon_meV": 130}, "masses_of_one_band_and_valley_in_HSE06": {"electron": {"density_of_states": 0.71, "harmonic_mean": 0.47}, "hole": {"density_of_states": 1.0, "harmonic_mean": 0.96}}}, "notes_on_the_results": {"notes_with_values_in_HSE06_unless_they_name_another_method": ["This Hf_Si–O_i(-1) lies 0.16 eV above the lowest that was found at that charge, and so is metastable. The level between the two charges' lowest states is at 2.03 eV from the valence band's edge.", "Hf_Si–O_i(-1) is never the lowest charge (a negative U), by at least 0.30 eV: 0 and -2 are equal at 2.33 eV from the valence band's edge."]}, "run_times": ["HSE06 relaxation and search for lower electronic states in our DFT code, 4 runs (169 atoms): 20 to 30 s each on one H100.", "HSE06 in our DFT code: both charges' relaxations, the points of both curves, and the searches for lower electronic states (169 atoms): 195 s on one H100.", "HSE06 relaxation of the perfect supercell, and band edges in the primitive cell, in our DFT code (168 atoms): 12 s on one H200.", "HSE06 electron–phonon couplings with the band edges in our DFT code (169 atoms): 114 s on one H100.", "DD-r²SCAN in our DFT code: both charges' relaxations, the points of both curves, and the searches for lower electronic states (169 atoms): 177 s on one H100.", "DD-r²SCAN relaxation of the perfect supercell, and band edges in the primitive cell, in our DFT code (168 atoms): 16 s on one H200.", "HISS in our DFT code: both charges' relaxations, the points of both curves, and the searches for lower electronic states (169 atoms): 202 s on one H100.", "HISS relaxation of the perfect supercell, and band edges in the primitive cell, in our DFT code (168 atoms): 27 s on one H200.", "r²SCAN in our DFT code: both charges' relaxations, the points of both curves, and the searches for lower electronic states (169 atoms): 554 s on 32 vCPUs (AMD EPYC 9755).", "r²SCAN relaxation of the perfect supercell, and band edges in the primitive cell, in our DFT code (168 atoms): 9 s on 32 vCPUs (AMD EPYC)."]}